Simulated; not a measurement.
{"formula": "ScFe4Ga8", "space_group": "I4/mmm", "property": "relaxed structure and formation energy", "method": {"name": "r²SCAN", "program": "dft", "known_error": "On magnetic metals in our tests, it missed measured formation enthalpies by 0.08 eV per atom and volumes by 2% on average. Its competing phases and elements may have used any of our builds. Put on one zero, their energies agreed within 0.13 meV per atom in nine of ten, but about one magnetic run in fifty ended in another state."}, "notes": ["A learned potential took the relaxation's first steps, and DFT finished it. No distortion of lower symmetry was looked for, except any that an order of spins or orbitals brings, so the crystal may be unstable against one.", "The hull is built from a list of measured and predicted phases of these elements, in the same method. Most of those were relaxed by a learned potential and then loosely by DFT, which in a few left the potential's cell as it was.", "In our tests the cohesive energies of 22 transition metals missed by 0.4 eV per atom on average, and a compound carries its elements' errors in proportion.", "The states at the Fermi level are averaged over about 0.1 eV.", "A label such as Ga1 counts that element's sites, in the structure's order.", "The formation energy is relative to hcp Sc (ferromagnetic in r²SCAN, unlike the real metal; the moments lower that metal by about 40 meV per Sc atom), ferromagnetic bcc Fe and α-Ga.", "Our list of phases has no other structure of this formula, so none was compared.", "r²SCAN puts the magnetic metals Cr, Fe and Co too low in energy beside many of their compounds, so one that has been made can seem unstable, most of all where that element is among its competing phases. In our tests, the formation energies of CoSb, Co₂P, Zr₂Co, HfCo₂, FeGe, FeSi and Cr₃Si lay about 0.1 to 0.2 eV per atom above measured ones, but those of Pt's alloys with Cr or Fe (CrPt₃, FePt, FePt₃ and Fe₃Pt) lay about as far below.", "r²SCAN can give a metal moments that are too large, or that the real one lacks, and can choose the wrong order."], "structure": {"cell": {"a": 8.594, "c": 5.073}, "sites": [["Sc", "2a", 0, 0, 0], ["Fe", "8f", 0.25, 0.25, 0.25], ["Ga", "8i", 0.3303, 0, 0], ["Ga", "8j", 0.277, 0.5, 0]], "relaxed_in": "r²SCAN", "before_relaxation": {"source": "a calculated one from the Alexandria database", "space_group": "I4/mmm", "cell": {"a": 8.612, "c": 5.051}, "sites": [["Sc", "2a", 0, 0, 0], ["Fe", "8f", 0.25, 0.25, 0.25], ["Ga", "8i", 0.3328, 0, 0], ["Ga", "8j", 0.2821, 0.5, 0]]}}, "values": {"formation_energy_eV_per_atom": -0.218, "energy_above_hull_meV_per_atom": 38, "cohesive_energy_eV_per_atom": 3.71, "band_gap_eV": 0.0, "states_at_fermi_level_per_eV_per_atom": 0.46, "unenhanced_sommerfeld_coefficient_mJ_per_K2_per_mol_of_atoms": 1.1, "density_g_per_cm3": 7.32, "volume_Å3_per_atom": 14.41, "magnetic_order": "ferromagnetic", "kind_of_order_is_decided_in_this_method": true, "net_moment_μB_per_formula_unit": 8.24, "dimensions_of_bonding": 3, "is_polar": false, "nearest_neighbours_Å": {"Fe–Ga": 2.51, "Sc–Ga": 2.84}, "neighbours": {"Sc": "12 Ga (4 at 2.84 and 8 at 3.18 Å) and 8 Fe at 3.29 Å", "Fe": "8 Ga (4 at 2.51 and 4 at 2.59 Å), 2 Fe at 2.54 Å and 2 Sc at 3.29 Å [icosahedron]", "Ga1": "4 Fe at 2.59 Å, 9 Ga (5 at 2.70 to 2.92 and 4 at 3.27 Å) and 1 Sc at 2.84 Å", "Ga2": "4 Fe at 2.51 Å, 6 Ga (2 at 2.70, 2 at 2.71 and 2 at 2.79 Å) and 2 Sc at 3.18 Å [distorted icosahedron]"}, "lowest_mixture_of_other_formulas": [{"formula": "ScFe6Ga6", "space_group": "Immm", "share_of_atoms": 0.429, "formation_energy_eV_per_atom": -0.275, "structure_is_from": "the Materials Project"}, {"formula": "ScFeGa5", "space_group": "P4/mmm", "share_of_atoms": 0.308, "formation_energy_eV_per_atom": -0.361, "structure_is_from": "the Materials Project"}, {"formula": "FeGa3", "space_group": "P4_2/mnm", "share_of_atoms": 0.264, "formation_energy_eV_per_atom": -0.103, "structure_is_from": "the Materials Project"}], "energy_above_that_mixture_meV_per_atom": 38}, "notes_on_the_results": {"notes": ["The relaxed crystal is itself among the listed phases, one built by analogy with a form of ScFe₄Al₈."]}, "run_times": {"relaxation_and_ground_state": ["The learned potential PET-OMat, first guess at the structure, which DFT may not use (13 atoms): 7 s on 4 vCPUs (Intel Xeon).", "r²SCAN single point, 5 runs: from 10 s (13 atoms, 45 k-points, spin-polarised) to 33 s (26 atoms, 24 k-points, spin-polarised) on 4 vCPUs (AMD EPYC), summing to 1.7 min.", "r²SCAN single point, 17 runs (spin-polarised): from 9 s (13 atoms, 256 k-points, light settings) to 2.6 min (52 atoms, 160 k-points) on 16 vCPUs, summing to 10 min.", "r²SCAN relaxation, 6 runs (spin-polarised): from 15 s (13 atoms, 256 k-points, 6 steps) to 98 s (52 atoms, 60 k-points, 5 steps) on 16 vCPUs (AMD EPYC), summing to 5.7 min.", "r²SCAN single point (26 atoms, 128 k-points, spin-polarised, light settings): 27 s on 16 vCPUs (AMD EPYC).", "r²SCAN single point with band energies (13 atoms, 640 k-points, bands at 140 k-points, spin-polarised): 28 s on 16 vCPUs (AMD EPYC).", "Together these used 4.7 vCPU-hours."]}}